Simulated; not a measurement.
{"formula": "RhIr3Ga4", "space_group": "P4/mmm", "property": "orbital make-up of the electronic states", "method": {"name": "r²SCAN, with Löwdin's projections of the states", "program": "our DFT code", "known_error": "In our tests on 61 crystals, our DFT code and VASP agreed within 0.05 eV on a centre and 1 point on a share nine times in ten, but another choice of orbitals often changes a share by 10 to 60% of itself, and typically moves a centre by 0.1 eV, or by 0.3 for an early metal's d and 0.7 for a metal's p."}, "notes": ["Our DFT code projects the states on free atoms' orbitals, made orthogonal by Löwdin's method, and our own script averages over energy, so counts and shares are approximate.", "A shell's centre is the mean energy of the middle 80% of its filled states, over all its element's atoms, and its marks are the means around their 10% and 90% points. Its count includes its share of the bonds, so a formally empty shell has one too.", "Energies are from the Fermi level, and states are counted down to −12 eV, or −17 for Ga 4s and Ga 4p. A shell may have gaps between its marks, so its centre is a mean and needn't be a level. Weight in a distant band can pull a mark far out, and the centre too.", "Densities of states are of both spins, and are converged to about 5%, except beside narrow peaks and in dips. Those at the Fermi level are averaged over about 0.1 eV, so beside a steep edge they take in its tail.", "The rest of the states lies in shells that aren't named, such as most elements' outer s, or in no orbital, as between the atoms. Most metals' empty p shells aren't projected on, so their neighbours' counts and shares take in part of that weight.", "These states are calculated without spin–orbit coupling, which would split Ir 5d."], "values": {"filled_shells": {"Rh 4d": {"electrons_per_atom": 8.4, "centre_eV": -3.33, "lower_mark_eV": -6.0, "upper_mark_eV": -1.7}, "Ir 5d": {"electrons_per_atom": 8.1, "centre_eV": -3.71, "lower_mark_eV": -6.6, "upper_mark_eV": -1.8}, "Ga 4s": {"electrons_per_atom": 1.0, "centre_eV": -8.69, "lower_mark_eV": -11.3, "upper_mark_eV": -4.6}, "Ga 4p": {"electrons_per_atom": 2.1, "centre_eV": -5.53, "lower_mark_eV": -9.8, "upper_mark_eV": -2.2}}, "states_at_the_fermi_level_per_eV_per_atom": 0.34, "mean_states_per_eV_per_atom_in_ranges_from_the_fermi_level": {"−1.5 to 0 eV": 0.2, "−0.3 to 0 eV": 0.23, "0 to 0.3 eV": 0.46, "0 to 1.5 eV": 0.49}, "shares_at_the_fermi_level_percent": {"Ir 5d": 43, "Rh 4d": 26, "Ga 4p": 15, "Ga 4s": 10, "the rest": 6}, "states_at_the_fermi_level_per_eV_per_atom_of_its_element": {"Rh 4d": 0.69, "Ir 5d": 0.39, "Ga 4s": 0.067, "Ga 4p": 0.1}}, "structure": {"cell": {"a": 4.279, "c": 6.02}, "sites": [["Rh", "1a", 0, 0, 0], ["Ir", "1b", 0, 0, 0.5], ["Ir", "1c", 0.5, 0.5, 0], ["Ir", "1d", 0.5, 0.5, 0.5], ["Ga", "4i", 0, 0.5, 0.2476]], "relaxed_in": "r²SCAN", "starting_structure": "a calculated one from the Alexandria database"}, "ground_state": {"method": "r²SCAN", "program": "our DFT code", "energy_above_hull_meV_per_atom": 5, "magnetic_order": "none"}, "notes_on_the_results": {"notes": ["Within 1.5 eV of the Fermi level the density of states, per eV and atom and averaged over about 0.1 eV, is highest (0.79) at +0.40 eV. It stays above half of that from +0.08 to +1.18 eV. Within 1.5 eV of the Fermi level it is lowest (0.15) at −0.50 eV."]}, "run_times": {"this_property": ["Our DFT code, r²SCAN single point with density of states (8 atoms, 384 k-points, 2,475-point k-mesh for the density of states): 41 s on 4 vCPUs (AMD EPYC)."]}}